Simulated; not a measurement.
{"formula": "V3Fe5", "space_group": "Im-3m", "property": "electric field gradients and quadrupole couplings", "method": {"name": "r²SCAN", "program": "dft", "known_error": "In our tests on 74 crystals, none a known magnet or with a U, 83 quadrupole couplings lay typically 10% from the measured ones, but small ones can be far off, and in four salts with nearly degenerate d orbitals Fe's Mössbauer splittings were mostly 1.6 to 3 times too large."}, "notes": ["The gradients are for atoms at rest. Vzz is the tensor's principal value of largest size. A coupling is the size of eQVzz/h, for the isotope's tabulated quadrupole moment Q (Stone, IAEA, INDC(NDS)-0833, 2021). A site's number counts its element's sites in the structure's order.", "The gradients are those of the magnetic state, whose order, uneven filling of the orbitals or slight distortion can give a site a gradient or an asymmetry that the structure's symmetry forbids. Where it makes a site's atoms differ, the largest is given. An NQR line leaves out the hyperfine field of that order, which would split it.", "The remaining notes are on the crystal's structure and ground state.", "r²SCAN puts the magnetic metals Cr, Fe and Co too low in energy beside many of their compounds, so one that has been made can seem unstable, most of all where that element is among its competing phases.", "r²SCAN can give a metal moments that are too large, or that the real one lacks, and can choose the wrong order."], "caution": "Some of these results are doubtful; see the notes after them.", "structure": {"cell": {"a": 5.799}, "sites": [["V", "6b", 0, 0.5, 0.5], ["Fe", "2a", 0, 0, 0], ["Fe", "8c", 0.25, 0.25, 0.25]], "relaxed_in": "r²SCAN", "starting_structure": "a calculated one from the Alexandria database"}, "values": {"sites": {"V": {"Vzz_1e21_V_per_m2": -0.14, "asymmetry": 0.0, "Vzz_axis": "along ⟨100⟩", "isotope": "51V", "quadrupole_coupling_size_MHz": 0.174, "highest_NQR_line_MHz": 0.037}, "Fe1": {"Vzz_1e21_V_per_m2": 0.0}, "Fe2": {"Vzz_1e21_V_per_m2": -2.25, "asymmetry": 0.0}}}, "ground_state": {"method": "r²SCAN", "program": "dft", "energy_above_hull_meV_per_atom": 61, "magnetic_order": "ferrimagnetic"}, "notes_on_the_results": {"notes": ["At V, a coarser mesh of k-points changes the gradient by 19%.", "Among the atoms of V, Vzz lies along 3 different directions.", "By Löwdin's projections, V's d orbitals hold 3.96 electrons, and dxy + dx²−y² − (dxz + dyz)/2 − dz² is +0.07, with z along the axis of Vzz. These counts move charge from anions to cations, so they compare only between sites with like neighbours, and to about 0.03 electron. A positive imbalance makes Vzz more positive, but uneven p orbitals, which aren't counted, often outweigh it.", "At Fe2, a coarser mesh of k-points may change the gradient by up to a quarter, or by 0.04 × 10²¹ V/m² where it is small.", "The remaining notes are on the crystal's structure and ground state.", "Another structure of this formula, one from Alexandria in space group Cmmm, lies 14 meV per atom below the crystal."]}, "run_times": {"this_property": ["r²SCAN single point with electric field gradients (8 atoms, 16×16×16 k-mesh, spin-polarised): 74 s on 16 vCPUs (AMD EPYC).", "r²SCAN single point with electric field gradients (8 atoms, 13×13×13 k-mesh, spin-polarised): 61 s on 4 vCPUs (AMD EPYC).", "r²SCAN single point (8 atoms, 10×10×10 k-mesh, spin-polarised): 52 s on 4 vCPUs (AMD EPYC).", "Together these used 27 vCPU-minutes."]}}